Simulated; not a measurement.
{"material": "amorphous Nb₁O₁.₅₂N₀.₆₅ on monolayer MoTe₂", "family": "amorphous insulators on monolayer channels", "design": {"channel": "MoTe2", "host": "Nb", "guest": null, "share": 0.5, "nitrogen": 0.3}, "what": "one periodic stack of amorphous Nb₁O₁.₅₂N₀.₆₅ and monolayer MoTe₂, with two interfaces", "formula": "Mo12Nb44H8N30O69Te24", "method": "A stack is periodic, with one perfect trigonal prismatic sheet of 12 formula units between the two faces of a film of the insulator. The film was melted and quenched alone by the learned potential PET-MAD, with every mass set to 25 u, and four hydrogens on each face, which extra anions balance (two H₂O in an oxide). Restraints kept it within 21 Å, the anions apart, and each hydrogen on an anion near its face. That potential, with D3's dispersion, laid the sheet on the film and set the stack's height. Then r²SCAN+rVV10 relaxed its atoms for up to about eight steps at Γ, and r²SCAN at one other k-point lined up the sheet and the film's middle by the potentials at their atoms. The insulator's edges are medians over 6 cells of the glass alone, which PET-MAD quenched and r²SCAN relaxed. They are from PBE0 with 1/ε∞ of exact exchange, in one snapshot of PET-MAD's zero-point and 300 K vibrations. The sheet is cut from the 2H crystal, as r²SCAN+rVV10 relaxes that. Its edges are the free sheet's in HSE06, each moved as spin–orbit coupling moves r²SCAN's. The code is our DFT code, but for the crystal, the spin–orbit shifts and the glass's ε∞, which are VASP's.", "check_against_measurements": {"summary": "This method failed its check, against 20 barriers for holes by photoemission on MoS₂ and WS₂ of one or more layers. A change of insulator was 1.31 eV off (root mean square), where 0.5 was allowed and predicting no change gives 1.28. The values were 1.0 eV off, and the worst, one each of TiO₂ and ZnO, 2.5 eV. Three changes of channel on silica were 0.95 eV off, against 0.57. Six conduction edges by internal photoemission were from 0.4 eV too low to 1.4 eV too high. These figures are from before hydrogen was tethered to the anions in the melt. The channel's gap, which the barrier for electrons subtracts, is unchecked, as are the density, the permittivity and the bonds.", "properties": {}}, "caveats": ["The barriers rest on the dipoles of the film's faces, which the potential and the assumed amount of hydrogen set, and the standard errors leave that out. The potential feels no long-range field, and nothing keeps a film unpolarised. So a stack's barriers are for the film's middle, between faces whose own can differ by 2 eV. An insulator that is grown on a sheet may meet it quite differently, and its screening of the sheet's gap isn't included.", "A stack has a gap if r²SCAN gives it over 0.3 eV at its one k-point. The others are averaged in, and the mean is unsound if they are the majority.", "By our own rule, a cell is partly crystallised if its cations' strongest Bragg peak is over half a perfect crystal's. Glassy ones have 0.15 to 0.4 of it, and some lie between.", "The hybrid's gaps of these glasses can miss those of real films by about 2 eV either way. Silica's is 9.9 eV against a measured 8.9 (Afanas'ev and Stesmans, 2000).", "The quick quench leaves defects in some films, such as molecules of water, or silicon with under four anions."], "this_stack": {"electron_barrier_ev": -0.37, "hole_barrier_ev": 2.601, "r2scan_gap_at_one_k_point_ev": 0.633}, "mean_of_all_stacks": {"electron_barrier_ev": -0.351, "hole_barrier_ev": 2.582, "percent_with_a_gap": 81.25}, "partly_crystallised": false, "strongest_bragg_peak_of_the_cations": 0.222, "closest_pair_across_without_hydrogen": {"atoms": "Te–O", "angstrom": 3.0}, "hydrogens_on_no_anion": 0, "oxygens_with_two_or_more_hydrogens": 0, "quench_ps": 15.0, "structure_from_learned_potential": {"lattice_angstrom": [[12.271, 0.0, 0.0], [-6.135, 10.627, 0.0], [0.0, 0.0, 25.249]], "sites_fractional": [["Mo", 0.1701, 0.6601, 0.0607], ["Te", 0.8383, 0.3273, 0.9885], ["Te", 0.8368, 0.3263, 0.1311], ["Mo", 0.3372, 0.9934, 0.06], ["Te", 0.0037, 0.6589, 0.9883], ["Te", 0.0033, 0.6606, 0.1313], ["Mo", 0.1701, 0.1603, 0.0597], ["Te", 0.8335, 0.8241, 0.9901], ["Te", 0.8396, 0.8274, 0.1301], ["Mo", 0.3385, 0.4931, 0.0614], ["Te", 0.0034, 0.1597, 0.9877], ["Te", 0.0038, 0.1594, 0.1312], ["Mo", 0.5033, 0.8252, 0.06], ["Te", 0.1728, 0.4933, 0.9912], ["Te", 0.1701, 0.4928, 0.1317], ["Mo", 0.504, 0.3272, 0.0604], ["Te", 0.1712, 0.994, 0.9885], ["Te", 0.1698, 0.9932, 0.1307], ["Mo", 0.6689, 0.6587, 0.0614], ["Te", 0.3377, 0.3276, 0.989], ["Te", 0.3368, 0.3252, 0.1319], ["Mo", 0.838, 0.994, 0.0595], ["Te", 0.5041, 0.6583, 0.9896], ["Te", 0.5032, 0.6599, 0.1323], ["Mo", 0.6712, 0.1605, 0.0595], ["Te", 0.3364, 0.8257, 0.989], ["Te", 0.3375, 0.8269, 0.1312], ["Mo", 0.8372, 0.4934, 0.0602], ["Te", 0.5038, 0.1604, 0.989], ["Te", 0.5043, 0.1598, 0.1309], ["Mo", 0.0049, 0.8266, 0.0592], ["Te", 0.6704, 0.4937, 0.9893], ["Te", 0.6707, 0.4931, 0.1321], ["Mo", 0.0034, 0.3254, 0.0603], ["Te", 0.6702, 0.9926, 0.9885], ["Te", 0.6709, 0.9925, 0.1299], ["Nb", 0.4803, 0.5206, 0.6818], ["Nb", 0.4448, 0.621, 0.7955], ["O", 0.96, 0.249, 0.5566], ["Nb", 0.9701, 0.4297, 0.8119], ["N", 0.8778, 0.0369, 0.4627], ["O", 0.0152, 0.0691, 0.811], ["N", 0.1557, 0.0175, 0.5513], ["O", 0.5594, 0.3995, 0.8044], ["N", 0.944, 0.1636, 0.7327], ["O", 0.1215, 0.4816, 0.7621], ["Nb", 0.7917, 0.2399, 0.4161], ["O", 0.5268, 0.4819, 0.5288], ["O", 0.8692, 0.6502, 0.3743], ["N", 0.3472, 0.3657, 0.6007], ["Nb", 0.6205, 0.0257, 0.6364], ["O", 0.0942, 0.913, 0.4502], ["N", 0.9114, 0.2681, 0.8363], ["Nb", 0.6055, 0.6498, 0.4804], ["O", 0.0832, 0.3472, 0.6467], ["O", 0.1061, 0.1472, 0.6241], ["Nb", 0.965, 0.9302, 0.4876], ["O", 0.5609, 0.3212, 0.6133], ["O", 0.0467, 0.6081, 0.704], ["N", 0.0864, 0.5058, 0.8717], ["O", 0.2856, 0.7166, 0.5068], ["O", 0.5822, 0.7885, 0.8056], ["Nb", 0.875, 0.1073, 0.8094], ["Nb", 0.7312, 0.5184, 0.7887], ["Nb", 0.1275, 0.0609, 0.7594], ["Nb", 0.1042, 0.5951, 0.4804], ["O", 0.8875, 0.3692, 0.7325], ["O", 0.2359, 0.5063, 0.5586], ["N", 0.3839, 0.6978, 0.7499], ["N", 0.4257, 0.5951, 0.484], ["Nb", 0.8597, 0.8422, 0.8285], ["O", 0.5643, 0.0658, 0.5736], ["O", 0.678, 0.7659, 0.2315], ["O", 0.7635, 0.8566, 0.3419], ["Nb", 0.0447, 0.774, 0.3868], ["O", 0.2449, 0.7879, 0.7193], ["N", 0.6022, 0.8, 0.4471], ["O", 0.0037, 0.4321, 0.5013], ["Nb", 0.2419, 0.0921, 0.4882], ["O", 0.592, 0.2855, 0.5025], ["O", 0.4785, 0.9344, 0.6819], ["Nb", 0.2268, 0.3096, 0.6558], ["Nb", 0.923, 0.2707, 0.6852], ["O", 0.6498, 0.5469, 0.4367], ["Nb", 0.3802, 0.2993, 0.7793], ["Nb", 0.0587, 0.0387, 0.3048], ["O", 0.3851, 0.6209, 0.867], ["N", 0.4742, 0.7553, 0.5943], ["O", 0.0276, 0.1223, 0.3584], ["O", 0.4572, 0.3602, 0.6998], ["N", 0.3179, 0.496, 0.6889], ["O", 0.3748, 0.4111, 0.2686], ["O", 0.2213, 0.3535, 0.3705], ["O", 0.7988, 0.5442, 0.5155], ["Nb", 0.8285, 0.977, 0.703], ["O", 0.9476, 0.8088, 0.5488], ["O", 0.4761, 0.5794, 0.3625], ["Nb", 0.0204, 0.9731, 0.6162], ["O", 0.8261, 0.4598, 0.8232], ["Nb", 0.3275, 0.4382, 0.5241], ["O", 0.4616, 0.9566, 0.7803], ["O", 0.5618, 0.5973, 0.7452], ["O", 0.2328, 0.8521, 0.3869], ["Nb", 0.0903, 0.2484, 0.419], ["Nb", 0.7606, 0.9003, 0.4152], ["N", 0.7408, 0.1586, 0.4894], ["Nb", 0.5566, 0.2632, 0.6862], ["Nb", 0.8437, 0.094, 0.5311], ["O", 0.2256, 0.1409, 0.274], ["Nb", 0.3061, 0.699, 0.5822], ["O", 0.4715, 0.0376, 0.3274], ["N", 0.425, 0.8211, 0.3786], ["O", 0.7506, 0.6656, 0.8304], ["O", 0.0792, 0.6786, 0.8093], ["O", 0.9675, 0.8625, 0.8888], ["Nb", 0.2517, 0.6957, 0.3563], ["O", 0.3058, 0.8529, 0.5934], ["N", 0.938, 0.9941, 0.2533], ["Nb", 0.6429, 0.7892, 0.6076], ["Nb", 0.0338, 0.432, 0.5829], ["Nb", 0.2812, 0.9897, 0.5997], ["Nb", 0.7604, 0.8994, 0.2704], ["Nb", 0.9291, 0.6488, 0.5604], ["Nb", 0.3624, 0.9854, 0.7266], ["N", 0.6692, 0.0001, 0.2662], ["N", 0.6941, 0.41, 0.7177], ["O", 0.7937, 0.3981, 0.4211], ["O", 0.9967, 0.8556, 0.7881], ["Nb", 0.6395, 0.0747, 0.3288], ["Nb", 0.8653, 0.5133, 0.6878], ["Nb", 0.558, 0.8894, 0.7512], ["O", 0.1103, 0.1199, 0.4601], ["N", 0.082, 0.6739, 0.3355], ["N", 0.0704, 0.6192, 0.5592], ["O", 0.4597, 0.1728, 0.7488], ["O", 0.0433, 0.8974, 0.3387], ["N", 0.9047, 0.4027, 0.6263], ["N", 0.3765, 0.0802, 0.6571], ["O", 0.0105, 0.9935, 0.6982], ["O", 0.8066, 0.9574, 0.8553], ["Nb", 0.4125, 0.9821, 0.4025], ["O", 0.8531, 0.6018, 0.6261], ["O", 0.5815, 0.1392, 0.4165], ["Nb", 0.4921, 0.3185, 0.5474], ["O", 0.6032, 0.6284, 0.6321], ["O", 0.2703, 0.1614, 0.8167], ["N", 0.6457, 0.8823, 0.6767], ["O", 0.8095, 0.1174, 0.6483], ["N", 0.9596, 0.2862, 0.4129], ["O", 0.6463, 0.1769, 0.6716], ["O", 0.8376, 0.8866, 0.6354], ["Nb", 0.8059, 0.5513, 0.4365], ["O", 0.1164, 0.8957, 0.6367], ["O", 0.8064, 0.8652, 0.7554], ["O", 0.1893, 0.3575, 0.4759], ["N", 0.7228, 0.0284, 0.7649], ["N", 0.2306, 0.2202, 0.7226], ["N", 0.2052, 0.9546, 0.7516], ["N", 0.4601, 0.9346, 0.4708], ["Nb", 0.0711, 0.7561, 0.7524], ["Nb", 0.5678, 0.1108, 0.4994], ["N", 0.2293, 0.6122, 0.4196], ["N", 0.0015, 0.6581, 0.4543], ["O", 0.2752, 0.5925, 0.3048], ["Nb", 0.3399, 0.486, 0.3275], ["N", 0.874, 0.6338, 0.7395], ["O", 0.3911, 0.1133, 0.5403], ["O", 0.3403, 0.0737, 0.4332], ["O", 0.7505, 0.2428, 0.3354], ["O", 0.6878, 0.7387, 0.541], ["O", 0.7238, 0.0448, 0.3849], ["O", 0.9398, 0.0104, 0.5528], ["O", 0.3566, 0.4307, 0.8017], ["O", 0.3374, 0.2751, 0.5016], ["Nb", 0.2198, 0.6078, 0.7145], ["O", 0.7042, 0.9695, 0.5725], ["Nb", 0.4221, 0.7576, 0.4504], ["O", 0.1967, 0.5964, 0.6384], ["N", 0.8269, 0.8016, 0.4475], ["H", 0.6109, 0.9824, 0.2346], ["H", 0.2988, 0.1393, 0.2866], ["H", 0.0108, 0.5955, 0.3183], ["H", 0.3207, 0.3245, 0.2576], ["H", 0.1508, 0.5987, 0.8709], ["H", 0.0467, 0.8685, 0.8799], ["H", 0.4164, 0.7026, 0.8829], ["H", 0.1235, 0.4574, 0.8892]]}, "structure_after_r2scan": {"lattice_angstrom": [[12.271, 0.0, 0.0], [-6.135, 10.627, 0.0], [0.0, 0.0, 25.249]], "sites_fractional": [["Mo", 0.1768, 0.5917, 0.061], ["Te", 0.8443, 0.2585, 0.9884], ["Te", 0.8456, 0.2571, 0.1321], ["Mo", 0.3482, 0.9261, 0.0611], ["Te", 0.0105, 0.5915, 0.9894], ["Te", 0.0114, 0.5913, 0.1327], ["Mo", 0.1789, 0.0939, 0.0597], ["Te", 0.8405, 0.7526, 0.9915], ["Te", 0.8467, 0.7588, 0.1332], ["Mo", 0.3467, 0.4248, 0.0605], ["Te", 0.0118, 0.091, 0.9875], ["Te", 0.0145, 0.0935, 0.1315], ["Mo", 0.5107, 0.7546, 0.0616], ["Te", 0.1779, 0.4245, 0.9897], ["Te", 0.1769, 0.4225, 0.1308], ["Mo", 0.5104, 0.2553, 0.0612], ["Te", 0.1793, 0.9243, 0.9905], ["Te", 0.1793, 0.9267, 0.1313], ["Mo", 0.6758, 0.5909, 0.0634], ["Te", 0.3468, 0.259, 0.9886], ["Te", 0.3443, 0.2575, 0.1318], ["Mo", 0.8496, 0.9255, 0.0606], ["Te", 0.5136, 0.5909, 0.9899], ["Te", 0.5084, 0.5892, 0.1341], ["Mo", 0.6785, 0.0936, 0.0603], ["Te", 0.3455, 0.7578, 0.9909], ["Te", 0.3448, 0.7575, 0.1326], ["Mo", 0.8467, 0.4244, 0.0611], ["Te", 0.5122, 0.0916, 0.9889], ["Te", 0.5131, 0.091, 0.1329], ["Mo", 0.0105, 0.7562, 0.0612], ["Te", 0.6779, 0.4253, 0.9913], ["Te", 0.6783, 0.4228, 0.1327], ["Mo", 0.0093, 0.2553, 0.0596], ["Te", 0.6788, 0.9236, 0.9903], ["Te", 0.6813, 0.9258, 0.1298], ["Nb", 0.4903, 0.5591, 0.689], ["Nb", 0.4324, 0.6392, 0.8041], ["O", 0.9497, 0.261, 0.5577], ["Nb", 0.9586, 0.4262, 0.8115], ["N", 0.88, 0.0574, 0.4589], ["O", 0.0121, 0.0787, 0.8177], ["N", 0.1583, 0.0448, 0.5495], ["O", 0.5645, 0.4287, 0.8009], ["N", 0.9554, 0.1746, 0.7374], ["O", 0.0928, 0.4359, 0.7535], ["Nb", 0.7751, 0.251, 0.4173], ["O", 0.522, 0.5028, 0.5288], ["O", 0.8722, 0.6634, 0.3766], ["N", 0.3333, 0.3565, 0.5908], ["Nb", 0.6289, 0.0577, 0.6356], ["O", 0.105, 0.9315, 0.451], ["N", 0.9116, 0.2763, 0.8426], ["Nb", 0.602, 0.6655, 0.4818], ["O", 0.0868, 0.3643, 0.6475], ["O", 0.096, 0.1648, 0.6236], ["Nb", 0.9698, 0.9567, 0.4862], ["O", 0.5637, 0.3461, 0.6107], ["O", 0.0547, 0.6119, 0.7186], ["N", 0.0929, 0.5326, 0.8601], ["O", 0.2832, 0.7237, 0.5062], ["O", 0.5622, 0.8152, 0.8055], ["Nb", 0.8705, 0.1169, 0.8127], ["Nb", 0.7379, 0.5388, 0.7904], ["Nb", 0.1225, 0.0833, 0.7604], ["Nb", 0.1001, 0.6061, 0.4804], ["O", 0.8716, 0.3759, 0.7353], ["O", 0.2312, 0.5138, 0.5594], ["N", 0.3343, 0.6811, 0.7617], ["N", 0.4193, 0.6069, 0.4829], ["Nb", 0.8704, 0.8665, 0.8318], ["O", 0.5599, 0.0807, 0.5725], ["O", 0.6728, 0.7599, 0.2306], ["O", 0.7483, 0.8634, 0.3391], ["Nb", 0.044, 0.7955, 0.3913], ["O", 0.2445, 0.8254, 0.7107], ["N", 0.6019, 0.8116, 0.4439], ["O", 0.9976, 0.4445, 0.5016], ["Nb", 0.2458, 0.1083, 0.4864], ["O", 0.5826, 0.2993, 0.4991], ["O", 0.4914, 0.9651, 0.6805], ["Nb", 0.2357, 0.3279, 0.6515], ["Nb", 0.9401, 0.2929, 0.695], ["O", 0.6521, 0.5682, 0.4387], ["Nb", 0.3813, 0.3142, 0.7751], ["Nb", 0.0479, 0.0474, 0.3043], ["O", 0.3786, 0.6239, 0.8754], ["N", 0.4697, 0.768, 0.5946], ["O", 0.9994, 0.1243, 0.3558], ["O", 0.462, 0.3947, 0.6947], ["N", 0.3172, 0.5118, 0.6803], ["O", 0.382, 0.4298, 0.2707], ["O", 0.1979, 0.3548, 0.3659], ["O", 0.7965, 0.5592, 0.5187], ["Nb", 0.8365, 0.997, 0.7009], ["O", 0.9551, 0.829, 0.5475], ["O", 0.451, 0.5816, 0.3685], ["Nb", 0.0183, 0.9939, 0.6132], ["O", 0.8248, 0.4713, 0.8251], ["Nb", 0.3152, 0.4449, 0.519], ["O", 0.4561, 0.9804, 0.7772], ["O", 0.5638, 0.6439, 0.7499], ["O", 0.2367, 0.8752, 0.3852], ["Nb", 0.0705, 0.2505, 0.4157], ["Nb", 0.7616, 0.9132, 0.4117], ["N", 0.7243, 0.1675, 0.4897], ["Nb", 0.5603, 0.2924, 0.6839], ["Nb", 0.8343, 0.1138, 0.526], ["O", 0.212, 0.1576, 0.2748], ["Nb", 0.2993, 0.7155, 0.5829], ["O", 0.4766, 0.0445, 0.3249], ["N", 0.4208, 0.8277, 0.3765], ["O", 0.7605, 0.6898, 0.8286], ["O", 0.1142, 0.7467, 0.815], ["O", 0.9713, 0.8798, 0.8908], ["Nb", 0.2432, 0.7048, 0.3553], ["O", 0.3061, 0.8733, 0.5906], ["N", 0.9307, 0.987, 0.2512], ["Nb", 0.64, 0.812, 0.6085], ["Nb", 0.0331, 0.4448, 0.5835], ["Nb", 0.2802, 0.009, 0.6003], ["Nb", 0.7519, 0.8992, 0.2655], ["Nb", 0.9344, 0.6692, 0.5596], ["Nb", 0.3528, 0.9974, 0.7238], ["N", 0.6779, 0.0166, 0.2604], ["N", 0.7002, 0.439, 0.7153], ["O", 0.7871, 0.4134, 0.4224], ["O", 0.9913, 0.8775, 0.7835], ["Nb", 0.6469, 0.0883, 0.3237], ["Nb", 0.8745, 0.5327, 0.6904], ["Nb", 0.5695, 0.9274, 0.7518], ["O", 0.11, 0.1296, 0.4543], ["N", 0.0815, 0.6985, 0.337], ["N", 0.074, 0.6341, 0.5592], ["O", 0.4617, 0.211, 0.7465], ["O", 0.0355, 0.9131, 0.3435], ["N", 0.914, 0.4237, 0.6312], ["N", 0.378, 0.1017, 0.6567], ["O", 0.009, 0.0085, 0.6968], ["O", 0.7991, 0.97, 0.8572], ["Nb", 0.4151, 0.9849, 0.3981], ["O", 0.875, 0.63, 0.6288], ["O", 0.5747, 0.149, 0.415], ["Nb", 0.4912, 0.3396, 0.5453], ["O", 0.6076, 0.6534, 0.6362], ["O", 0.2663, 0.1896, 0.8163], ["N", 0.6466, 0.901, 0.6783], ["O", 0.817, 0.141, 0.6567], ["N", 0.9423, 0.2915, 0.4141], ["O", 0.6496, 0.2075, 0.6683], ["O", 0.8378, 0.9034, 0.6343], ["Nb", 0.8058, 0.5678, 0.439], ["O", 0.1155, 0.917, 0.6346], ["O", 0.8027, 0.8999, 0.759], ["O", 0.175, 0.3634, 0.4736], ["N", 0.7212, 0.0668, 0.768], ["N", 0.236, 0.2377, 0.7198], ["N", 0.2065, 0.9872, 0.7541], ["N", 0.4627, 0.9385, 0.47], ["Nb", 0.0815, 0.7839, 0.7541], ["Nb", 0.5394, 0.1142, 0.4979], ["N", 0.2201, 0.6216, 0.4187], ["N", 0.9985, 0.6757, 0.4586], ["O", 0.263, 0.6, 0.3044], ["Nb", 0.3256, 0.4916, 0.3271], ["N", 0.8869, 0.6542, 0.7426], ["O", 0.3912, 0.1353, 0.5439], ["O", 0.3653, 0.078, 0.4488], ["O", 0.7468, 0.2561, 0.3348], ["O", 0.6844, 0.76, 0.541], ["O", 0.7136, 0.0521, 0.3832], ["O", 0.9317, 0.0224, 0.5501], ["O", 0.365, 0.459, 0.7926], ["O", 0.341, 0.293, 0.492], ["Nb", 0.2054, 0.5796, 0.7142], ["O", 0.7082, 0.9948, 0.5751], ["Nb", 0.4176, 0.7622, 0.449], ["O", 0.1922, 0.6157, 0.6387], ["N", 0.8386, 0.8249, 0.4449], ["H", 0.6256, 0.0063, 0.2272], ["H", 0.2868, 0.1505, 0.2754], ["H", 0.0071, 0.6197, 0.3215], ["H", 0.3256, 0.3496, 0.254], ["H", 0.1449, 0.6283, 0.8571], ["H", 0.0577, 0.8977, 0.8904], ["H", 0.3783, 0.6849, 0.8999], ["H", 0.1363, 0.4991, 0.8838]]}, "definitions": "The barrier for holes is the channel's valence edge less the insulator's, and that for electrons is the insulator's conduction edge less the channel's. By our own rule, the glass's valence edge passes over one filled level for every 20 anions, which in oxides usually puts it 0.2 to 0.7 eV under the highest, and with nitrogen can put it further. Its conduction edge passes over up to as many empty levels that are spread over fewer than ten atoms.", "run_times": ["r²SCAN and HSE06 on the channel in our DFT code, 2 runs (3 to 12 atoms): 17 to 235 s each on 16 vCPUs (AMD EPYC, Intel Xeon).", "melt, quench and vibrations of the glass with PET-MAD, 6 runs (102 atoms): 967 to 1,585 s each on 4 vCPUs (AMD EPYC, Intel Xeon).", "r²SCAN relaxation of the glass in our DFT code, 6 runs (102 atoms): 136 to 446 s each on 16 vCPUs (AMD EPYC).", "levels of the glass in our DFT code, once with HSE06 and twice with dielectric-dependent PBE0, 6 runs (102 atoms): 248 to 392 s each on 16 vCPUs (AMD EPYC).", "melt and quench of the film with PET-MAD, 16 runs (151 atoms): 1,880 to 4,474 s each on 4 vCPUs (AMD EPYC).", "relaxation of the sheet on the film with PET-MAD and D3, 16 runs (187 atoms): 391 to 806 s each on 4 vCPUs (AMD EPYC).", "r²SCAN+rVV10 relaxation of the stack in our DFT code, 16 runs (187 atoms): 112 to 681 s each on 16 vCPUs (AMD EPYC, Intel Xeon)."]}